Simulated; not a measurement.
{"formula": "AuPbSb", "space_group": "P6_3mc", "property": "band gap", "method": {"name": "HSE06, without phonons or spin–orbit coupling, but for the values that name the coupling", "program": "dft", "known_error": "In our tests HSE06 closed several narrow gaps, of up to 0.3 eV, and an optical one of 0.75 eV. A zero can also be false where the real crystal has a lower symmetry."}, "values": {"band_gap_eV": 0.0, "band_gap_with_spin_orbit_eV": 0.0}, "structure": {"cell": {"a": 4.584, "c": 8.87}, "sites": [["Au", "2b", "1/3", "2/3", 0], ["Pb", "2a", 0, 0, 0.1712], ["Sb", "2b", "1/3", "2/3", 0.4225]], "relaxed_in": "r²SCAN+rVV10", "starting_structure": "a calculated one, made by putting other elements into a structure from the Materials Project or the Crystallography Open Database and relaxing it with the learned potential PET-OMat"}, "ground_state": {"method": "r²SCAN+rVV10", "program": "dft", "energy_above_hull_meV_per_atom": 0, "band_gap_eV": 0.0, "band_gap_with_spin_orbit_eV": 0.0, "magnetic_order": "none"}, "notes_on_the_results": {"notes": ["When HSE06 is made self-consistent with spin–orbit coupling, there is still no gap."]}, "run_times": {"this_property": ["HSE06 single point with band energies (6 atoms, 108 k-points, bands at 4 k-points): 48 s on 16 vCPUs (Intel Xeon).", "r²SCAN+SOC single point with band energies (6 atoms, 196 k-points, with a search for the band edges over many further k-points): 11 s on 16 vCPUs (Intel Xeon).", "HSE06+SOC single point with band energies (6 atoms, 108 k-points, bands at 1 k-point): 5.5 min on 16 vCPUs (Intel Xeon).", "r²SCAN single point, 2 runs (6 atoms): 6 s (75 k-points) and 19 s (726 k-points) on 4 vCPUs (Intel Xeon).", "r²SCAN single point with band energies (6 atoms, 405 k-points, bands at 128 k-points): 59 s on 4 vCPUs (Intel Xeon).", "Together these used 1.8 vCPU-hours."]}}